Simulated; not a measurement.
{"formula": "LaAu12Al6", "space_group": "R-3m", "property": "electric field gradients and quadrupole couplings", "method": {"name": "r²SCAN", "program": "dft", "known_error": "These runs use's own PAW data, which differ from the ground state's."}, "notes": ["The gradients are for atoms at rest. Vzz is the tensor's principal value of largest size. A coupling is the size of eQVzz/h, for the isotope's tabulated quadrupole moment Q (Stone, IAEA, INDC(NDS)-0833, 2021). A site's number counts its element's sites in the structure's order.", "Spin–orbit coupling is left out, which can move the gradients at and beside Au. In our tests it moved some heavy elements' by next to nothing, and Bi's in Bi₂Se₃ by over half."], "caution": "Some of these results are doubtful; see the notes after them.", "values": {"sites": {"La": {"Vzz_1e21_V_per_m2": -14.6, "asymmetry": 0.0, "isotope": "139La", "quadrupole_coupling_size_MHz": 72.9, "highest_NQR_line_MHz": 15.6}, "Au1": {"Vzz_1e21_V_per_m2": -6.97, "asymmetry": 0.75, "Vzz_axis": "towards a neighbouring Au", "isotope": "197Au", "quadrupole_coupling_size_MHz": 92.2, "highest_NQR_line_MHz": 50.3}, "Au2": {"Vzz_1e21_V_per_m2": 16.5, "asymmetry": 0.1, "Vzz_axis": "at 77° to its shortest bond (to Al)", "isotope": "197Au", "quadrupole_coupling_size_MHz": 219, "highest_NQR_line_MHz": 110}, "Al": {"Vzz_1e21_V_per_m2": 0.93, "asymmetry": 1.0, "isotope": "27Al", "quadrupole_coupling_size_MHz": 3.29, "highest_NQR_line_MHz": 0.87}}}, "structure": {"cell": {"a": 11.802, "c": 8.811}, "sites": [["La", "3a", 0, 0, 0], ["Au", "18g", 0.3809, 0, 0.5], ["Au", "18h", 0.0843, 0.9157, 0.3006], ["Al", "18h", 0.1375, 0.8625, 0.5843]], "relaxed_in": "r²SCAN", "starting_structure": "a calculated one from the Alexandria database"}, "ground_state": {"method": "r²SCAN", "program": "dft", "energy_above_hull_meV_per_atom": 73, "magnetic_order": "none"}, "notes_on_the_results": {"notes": ["By Löwdin's projections in the DFT code, Au1's d orbitals hold 9.64 electrons, and dxy + dx²−y² − (dxz + dyz)/2 − dz² is −0.03, with z along the axis of Vzz; Au2's d orbitals hold 9.66 electrons, and dxy + dx²−y² − (dxz + dyz)/2 − dz² is 0.00, with z along the axis of Vzz. These counts move charge from anions to cations, so they compare only between sites with like neighbours, and to about 0.03 electron. A positive imbalance makes Vzz more positive, but uneven p orbitals, which aren't counted, often outweigh it.", "The gradient at Au1 and Au2 is less sure than the known error says. Those of linear gold(I) were 11 to 38% too small, and those of square-planar gold(III) up to 1.9 mm/s off, most of all where the measured one is near zero.", "At La and Al, a coarser mesh of k-points may change the gradient by up to a quarter, or by 0.04 × 10²¹ V/m² where it is small.", "Where the asymmetry is near 1, Vzz's sign and axis say little."]}, "run_times": {"this_property": ["r²SCAN single point with electric field gradients (19 atoms, 9×9×9 k-mesh): 2.9 min on 4 vCPUs (Intel Xeon).", "r²SCAN single point with electric field gradients on a coarser k-mesh as a check (19 atoms, 7×7×7 k-mesh): 2.2 min on 4 vCPUs (Intel Xeon).", "r²SCAN single point (19 atoms, 7×7×7 k-mesh): 21 s on 16 vCPUs (Intel Xeon).", "Together these used 26 vCPU-minutes."]}}